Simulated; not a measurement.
{"formula": "Ba3TiIr2O9", "space_group": "P6_3/mmc", "property": "Mössbauer parameters", "of": {"nucleus": "193Ir"}, "method": {"name": "r²SCAN", "program": "dft", "known_error": "These runs use the DFT code's usual PAW data, as the ground state did."}, "notes": ["The hyperfine field rests on the calculated magnetic order, leaves out its orbital and dipolar parts, which can be as large, and isn't given as a value. It has hardly been tested at this nucleus, and may be several times off.", "Spin–orbit coupling is left out, which can move the gradients at and beside Ir. In our tests it moved some heavy elements' by next to nothing, and Bi's in Bi₂Se₃ by over half.", "The gradients are those of the magnetic state, whose order, uneven filling of the orbitals or slight distortion can give a site a gradient or an asymmetry that the structure's symmetry forbids.", "The gradient at Ir depends on how its open d shell is filled, which spin–orbit coupling, left out here, can change. In our tests on four salts of Fe with nearly degenerate d orbitals, the splittings were mostly 1.6 to 3 times too large.", "The remaining notes are on the crystal's structure and ground state.", "Without a U, r²SCAN can turn an insulating oxide or halide with moments into a metal.", "The magnetic orders were compared without spin–orbit coupling, which is strong on Ir, and can change which is lowest.", "r²SCAN can give a metal moments that are too large, or that the real one lacks, and can choose the wrong order."], "caution": "The crystal's structure or ground state is in some doubt; see the notes after the results.", "structure": {"cell": {"a": 5.711, "c": 14.235}, "sites": [["Ba", "2b", 0, 0, 0.25], ["Ba", "4f", "1/3", "2/3", 0.0892], ["Ti", "2a", 0, 0, 0], ["Ir", "4f", "1/3", "2/3", 0.6569], ["O", "6h", 0.5125, 0.025, 0.25], ["O", "12k", 0.1642, 0.3284, 0.5785]], "relaxed_in": "r²SCAN", "starting_structure": "a guess, made by putting other elements into another crystal's structure, and relaxing or resizing it with learned potentials"}, "values": {"sites": {"Ir": {"isomer_shift_mm_per_s": -1.02, "quadrupole_splitting_mm_per_s": 1.34, "Vzz_1e21_V_per_m2": 8.69, "asymmetry": 0, "Vzz_axis": "along c", "contact_hyperfine_field_T": null}}}, "ground_state": {"method": "r²SCAN", "program": "dft", "energy_above_hull_meV_per_atom": 0, "magnetic_order": "ferromagnetic"}, "notes_on_the_results": {"notes": ["The parameters are for atoms at rest. Velocities are for the γ ray of 73 keV. The splitting has the sign of eQVzz, for the ground level's tabulated quadrupole moment Q of +751 mb (Stone, IAEA, INDC(NDS)-0833, 2021).", "At Ir the calculation gives a contact hyperfine field of −30.2 T, counted as positive along the crystal's net spin moment.", "By Löwdin's projections in the DFT code, Ir's d orbitals hold 7.05 electrons, and dxy + dx²−y² − (dxz + dyz)/2 − dz² is +0.18, with z along the axis of Vzz. These counts move charge from anions to cations, so they compare only between sites with like neighbours, and to about 0.03 electron. A positive imbalance makes Vzz more positive, but uneven p orbitals, which aren't counted, often outweigh it.", "The isomer shift is against Ir metal, from the density at the nucleus by a straight line that is fitted to the measured shifts of 7 sites. So few sites make the known error itself unsure, and five of them are complex ions, which we calculated in salts of our own choice.", "The remaining notes are on the crystal's structure and ground state.", "The Ir ions lie on a symmetry axis and, by a rough count from the net moment, may have their d level partly filled, and no run started from a Jahn–Teller distortion that alternates from ion to ion. So r²SCAN could have missed a gap that needs such a distortion, or an order of the orbitals or charges.", "The ground state's Fermi level lies about 0.5 eV below a gap of about 1.6 eV, with 4 holes between them for every 30 atoms."]}, "run_times": {"this_property": ["r²SCAN single point with electric field gradients (30 atoms, 324 k-points, spin-polarised): 3.4 min on 4 vCPUs (Intel Xeon).", "r²SCAN single point with electric field gradients on a coarser k-mesh as a check (30 atoms, 192 k-points, spin-polarised): 3.4 min on 4 vCPUs (Intel Xeon).", "r²SCAN single point (30 atoms, 324 k-points, spin-polarised): 79 s on 16 vCPUs (AMD EPYC).", "Together these used 48 vCPU-minutes."]}}